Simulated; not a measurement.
{"formula": "Rb3PrBi2Se6", "space_group": "C2/m", "property": "orbital make-up of the electronic states", "method": {"name": "r²SCAN+rVV10, with Löwdin's projections of the states", "program": "our DFT code", "known_error": "In our tests on 61 crystals, our DFT code and VASP agreed within 0.05 eV on a centre and 1 point on a share nine times in ten, but another choice of orbitals often changes a share by 10 to 60% of itself, and typically moves a centre by 0.1 eV, or by 0.3 for an early metal's d and 0.7 for a metal's p."}, "notes": ["Our DFT code projects the states on free atoms' orbitals, made orthogonal by Löwdin's method, and our own script averages over energy, so counts and shares are approximate.", "A shell's centre is the mean energy of the middle 80% of its filled states, over all its element's atoms, and its marks are the means around their 10% and 90% points. Its count includes its share of the bonds, so a formally empty shell has one too.", "Energies are from the valence-band top, and states are counted down to −17 eV. A shell may have gaps between its marks, so its centre is a mean and needn't be a level. Weight in a distant band can pull a mark far out, and the centre too.", "The shares of the highest filled and the lowest empty state are means over any states that are degenerate with them. Those within 0.3 eV can differ, since a flatter band nearby can outweigh that state.", "The rest of the states lies in shells that aren't named, such as most elements' outer s, or in no orbital, as between the atoms. Most metals' empty p shells aren't projected on, so their neighbours' counts and shares take in part of that weight.", "The d shell of Pr is wide enough to take in part of the neighbours' states, so its weight in the filled states can be too high.", "These states are calculated without spin–orbit coupling, which would split Bi 6p, Rb 4p and Se 4p.", "The remaining notes are on the crystal's structure and ground state.", "Pr is calculated as trivalent, with its 4f electrons held in the core, so their moment and levels are left out. Its PAW file is pslibrary's, regenerated with an added f projector that was set by agreement with VASP.", "Without spin–orbit coupling, the gap in r²SCAN+rVV10 of a compound of Pb, Bi or Po can be far wider than the real one, as it is in PbTe and Bi₂Te₃.", "With spin–orbit coupling a gap in r²SCAN+rVV10 is usually too narrow, so it needn't be nearer the real one than the gap without.", "The ground state's values with spin–orbit coupling are our DFT code's without it, plus the changes that VASP finds in r²SCAN, since our DFT code can't add it with our PAW files that hold 4f electrons in the core."], "caution": "The crystal's structure or ground state is in some doubt; see the notes after the results.", "structure": {"cell": {"a": 7.482, "b": 12.961, "c": 8.308, "beta": 107.48}, "sites": [["Rb", "2a", 0, 0, 0], ["Rb", "4g", 0, 0.3334, 0], ["Pr", "2d", 0, 0.5, 0.5], ["Bi", "4h", 0, 0.1667, 0.5], ["Se", "4i", 0.2315, 0, 0.7049], ["Se", "8j", 0.2368, 0.3316, 0.7051]], "relaxed_in": "r²SCAN+rVV10", "starting_structure": "a calculated one from the Alexandria database"}, "values": {"filled_shells": {"Rb 4p": {"electrons_per_atom": 6.0, "centre_eV": -10.45, "lower_mark_eV": -10.7, "upper_mark_eV": -10.3}, "Pr 5d": {"electrons_per_atom": 1.8, "centre_eV": null, "lower_mark_eV": null, "upper_mark_eV": -0.6}, "Bi 6s": {"electrons_per_atom": 2.0, "centre_eV": -9.69, "lower_mark_eV": -12.7, "upper_mark_eV": -3.2}, "Bi 6p": {"electrons_per_atom": 2.2, "centre_eV": null, "lower_mark_eV": null, "upper_mark_eV": -1.9}, "Se 4p": {"electrons_per_atom": 4.8, "centre_eV": -1.36, "lower_mark_eV": -3.1, "upper_mark_eV": -0.4}}, "shares_within_0.3_eV_of_the_valence_band_top_percent": {"Se 4p": 84, "Bi 6s": 10, "Pr 5d": 3, "the rest": 3}, "shares_within_0.3_eV_of_the_conduction_band_bottom_percent": {"Bi 6p": 56, "Se 4p": 21, "Pr 5d": 2, "the rest": 22}, "shares_of_the_highest_filled_state_percent": {"Se 4p": 87, "Bi 6s": 11, "the rest": 2}, "shares_of_the_lowest_empty_state_percent": {"Bi 6p": 54, "Se 4p": 20, "the rest": 26}}, "ground_state": {"method": "r²SCAN+rVV10", "program": "our DFT code", "energy_above_hull_meV_per_atom": 1, "magnetic_order_without_4f_moments": "none"}, "notes_on_the_results": {"notes": ["Part of Pr 5d lies far down, among the s bands, which pull its lower mark down to −10.5 eV, and can pull its centre too, which comes out at −2.40 eV, so neither is given as a value.", "Part of Bi 6p lies far down, among the s bands, which pull its lower mark down to −9.6 eV, and can pull its centre too, which comes out at −3.25 eV, so neither is given as a value.", "The highest energy at which Rb 4p holds most of the states is −10.13 eV, with no empty range between that and the next filled states.", "The remaining notes are on the crystal's structure and ground state.", "The ground state's band edges weren't searched for again with spin–orbit coupling, so its gap with that may be too wide."]}, "run_times": {"this_property": ["Our DFT code, r²SCAN+rVV10 single point with density of states (12 atoms, 4×4×4 k-mesh, 567-point k-mesh for the density of states): 70 s on 16 vCPUs (Intel Xeon)."]}}